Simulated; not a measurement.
{"formula": "Ca2Au2Sn3", "space_group": "C2/m", "property": "plasma frequency and Fermi velocity", "method": {"name": "r²SCAN", "program": "The DFT code and BoltzTraP2 26.3.1", "known_error": "In our tests on 28 metals, its plasma frequencies missed the measured ones by 13% in the median and were mostly too high, most of all in the magnets Fe and FeSn, at 1.7 and 2.6 times the measured."}, "notes": ["BoltzTraP2 interpolated the bands from 7453 irreducible k-points. The sums over the Fermi surface are at 300 K, without spin–orbit coupling. The plasma frequency is Drude's, unscreened. All electrons are taken to have one mean free path λ, which isn't calculated. Correlations that make electrons heavier are left out.", "The remaining notes are on the crystal's structure and ground state.", "r²SCAN puts grey tin, the reference for Sn, about 0.1 eV per atom too far below white tin, the metal (against the real difference in Mehl et al., arXiv:2010.07168). So a metal's formation energy can be about 0.1 eV too high for each Sn atom, as our fit to measured intermetallics also finds, with a wide scatter. That changes its energy above the hull only where elemental Sn is a competing phase."], "structure": {"cell": {"a": 11.025, "b": 4.379, "c": 7.752, "beta": 111.79}, "sites": [["Ca", "4i", 0.3537, 0, 0.1974], ["Au", "4i", 0.3388, 0, 0.7694], ["Sn", "2a", 0, 0, 0], ["Sn", "4i", 0.1163, 0, 0.4442]], "relaxed_in": "r²SCAN", "starting_structure": "a calculated one from the Alexandria database"}, "values": {"plasma_frequency_eV": 5.23, "rms_fermi_velocity_1e5_m_per_s": 7.43, "resistivity_times_mean_free_path_1e-16_ohm_m2": 14.3, "lowest_plasma_frequency_eV": 4.26, "highest_plasma_frequency_eV": 6.06, "resistivity_times_mean_free_path_along_best_axis_1e-16_ohm_m2": 11.1, "resistivity_times_mean_free_path_along_worst_axis_1e-16_ohm_m2": 20.8}, "ground_state": {"method": "r²SCAN", "program": "dft", "energy_above_hull_meV_per_atom": 133, "magnetic_order": "none"}, "notes_on_the_results": {"notes": ["The plasma frequency is 6.06 eV at 20° from the normal to the ab plane, 5.22 along b and 4.26 at 7° from [10−1], with a root mean square of 5.23. On their own k-mesh, these sums have 0.47 states per eV and atom at the Fermi level.", "The resistivity times λ is 11.1 × 10⁻¹⁶ Ω m² at 20° from the normal to the ab plane, 13.9 along b and 20.8 at 20° from a, with a harmonic mean of 14.3."]}, "run_times": {"this_property": ["r²SCAN single point with band energies, 13 runs (7 atoms, 288 k-points): from 10 s (bands at 320 k-points) to 40 s (bands at 1,863 k-points) on 16 vCPUs, summing to 4.1 min.", "BoltzTraP2, band interpolation and Boltzmann transport, 4 runs (7 atoms, 5 bands): from 10 s (352 irreducible k-points) to 41 s (2,480 irreducible k-points) on 4 vCPUs (AMD EPYC), summing to 75 s.", "BoltzTraP2, band interpolation and Boltzmann transport (7 atoms, 5 bands, 7,453 irreducible k-points): 2.7 min on 32 vCPUs (AMD EPYC).", "Together these used 2.6 vCPU-hours."]}}